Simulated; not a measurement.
{"material": "amorphous SnO₂", "defect": "Al in place of Sn", "method": "These results are calculated by density functional theory, in the hybrid HSE06 unless a key names another functional. The film is modelled by 6 periodic cells, with no surface, which were chosen from 8 for a low energy and a wide gap. First the learned potential PET-MAD-S 1.6 quenched them from the melt at about 60 K/ps, with springs to keep hot anions from pairing. r²SCAN then aged each by keeping whichever of over 100 local disturbances lowered it, and r²SCAN+rVV10 relaxed it to zero stress. Plain r²SCAN then relaxed its atoms once more. Each site is a random Sn atom of a cell. The film only relaxes about the defect, and isn't melted or annealed with it, so an impurity that was there during growth may be bonded otherwise. Our plane-wave PAW DFT code relaxed each charge at fixed volume and spin, first in r²SCAN (500 eV) from distorted starts and from the neighbouring charges' structures, and then in HSE06 (450 eV) from the best of those, at the k-point (¼, ¼, ¼), with Γ too for the band edges. Spin–orbit coupling and zero-point motion are left out. Charged cells have Kumagai and Oba's correction, and vertical levels that of Gake et al., both in our own code, with the film's dielectric constants from perturbation theory in r²SCAN, at Γ in one to three of its cells.", "known_error": "In our tests, mostly on vacancies, H and main-group guests in oxides and nitrides, a site's thermodynamic level in HSE06 moved by 0.05 eV in VASP at the same structures (root mean square), by 0.2 in a cell four times as large, and by 0.2 with 60% more starts, which moved a mean of six sites by 0.1. Most hardly moved, and a few by 1 eV or more. Those starts moved HSE06's vertical levels by 0.4 eV, and formation energies in both HSE06 and r²SCAN by 0.2, apart from two sites in Si₃N₄. Where we compared them, HSE06's gaps of such cells lay from about 1.5 eV under measured ones (SiO₂ and AlN) to about 1 over (Nb₂O₅), so whether a level near an edge is in a real film's gap isn't settled.", "check_against_measurements": "In HSE06, eleven vertical levels in amorphous oxides were 0.9 eV from measured absorption, photoemission and detrapping energies (root mean square), which misses our bar of 0.6, though an absorption also has the attraction that these leave out. The error in a change was 1.2 eV, against 2.1 for predicting none. HSE06's thermodynamic levels in two silicate glasses failed against redox potentials in melts: under 80% of pairs were in order, and changes were worse than predicting none. A melt compensates each charge and these cells don't, and the errors follow the defect's charge, by about 1 eV for each unit.", "definitions": "A level is the Fermi level at which two relaxed charges are equal in energy, whatever barrier lies between them. A vertical level keeps the atoms of its first charge, and has no attraction between electron and hole. Each method's edges are its own highest filled and lowest empty levels of the same cell with nothing added. They can be tail states, and they and the film's own traps can lie on the miscoordinated atoms that a fast quench leaves. U is the level at which a charge gains an electron less that at which it loses one. It is given only at sites where every carrier is on or beside the defect, and the spin on the Al changes in both steps with no bond between anions made or broken, so its mean needn't be the difference of the mean levels. A carrier counts as spread if under about half of it lies in a sphere of 15 atoms' volume. So small a cell can't hold a shallow, hydrogen-like state. A state with no unpaired electron is spin-restricted. Each method has its own state of each charge, which is the lowest that it found, except that one with a spread carrier has to be 0.7 eV lower to count, and one with a carrier trapped elsewhere 0.5 eV. Charges that weren't tried can be lower, as the film itself can trap further carriers. A bond is any contact within 0.45 Å of the covalent radii's sum that no third atom bridges at over 80°. Formation energies have the Fermi level at the method's own valence edge, and exchange atoms with fcc Al and grey Sn. They leave out what the glass itself gained, where undoing the defect shows a gain. If the Al held all the change, its formal valence would be the charge plus 4. An atom's spin or share is that in its Voronoi cell.", "charges_tried": ["0", "−1"], "site": "3 of 6", "place_angstrom": [8.13, 9.8, 3.11], "bonds_of_the_Sn_that_was_there_in_r2scan": "O at 1.96, O at 2.00, O at 2.04, O at 2.05, O at 2.10 Å", "the_host_cells_atoms_by_number_of_bonds_in_r2scan": {"O": {"2": 6, "3": 63, "4": 1}, "Sn": {"5": 7, "6": 26, "7": 2}}, "structure_before_relaxing_made_from_the_r2scan_host": {"lattice_angstrom": [[11.055, -0.029, 0.294], [-0.033, 10.935, 0.009], [0.3, 0.011, 10.992]], "positions_angstrom": {"O1": [2.7, 7.37, 2.91], "O2": [2.78, 3.49, 9.49], "O3": [1.18, 5.95, 7.77], "O4": [7.9, 0.56, 2.01], "O5": [6.84, 5.52, 5.98], "O6": [4.8, 1.74, 8.73], "O7": [2.61, 1.46, 0.22], "O8": [8.23, 10.65, 9.56], "O9": [5.56, 3.01, 2.91], "O10": [2.59, 2.99, 2.46], "O11": [0.61, 1.98, 4.52], "O12": [7.83, 2.96, 0.97], "O13": [1.97, 9.09, 0.44], "O14": [7.21, 7.08, 8.13], "O15": [4.06, 9.74, 4.47], "O16": [9.7, 3.33, 2.94], "O17": [9.35, 5.8, 1.51], "O18": [0.13, 1.37, 2.03], "O19": [7.12, 10.46, 4.66], "O20": [9.08, 8.6, 1.82], "O21": [4.28, 8.81, 1.6], "O22": [10.06, 2.0, 10.49], "O23": [0.79, 4.03, 0.92], "O24": [5.97, 6.22, 0.98], "O25": [1.01, 0.75, 8.56], "O26": [7.3, 2.16, 9.53], "O27": [8.16, 2.06, 5.32], "O28": [6.03, 9.34, 8.86], "O29": [4.52, 7.63, 10.32], "O30": [3.42, 7.42, 5.32], "O31": [0.66, 7.01, 1.48], "O32": [7.35, 5.45, 2.99], "O33": [8.42, 9.14, 6.77], "O34": [9.36, 4.67, 5.61], "O35": [11.0, 7.51, 10.44], "O36": [6.04, 3.33, 7.26], "O37": [6.68, 8.38, 2.82], "O38": [2.47, 0.24, 2.85], "O39": [9.8, 6.7, 7.44], "O40": [1.32, 10.71, 5.54], "O41": [7.27, 4.78, 9.84], "O42": [4.96, 6.11, 3.9], "O43": [10.12, 9.22, 8.73], "O44": [9.99, 0.81, 7.36], "O45": [6.08, 8.06, 5.68], "O46": [10.35, 4.78, 9.79], "O47": [9.61, 10.64, 4.34], "O48": [6.77, 0.32, 7.13], "O49": [5.82, 0.34, 11.05], "O50": [1.97, 8.74, 7.93], "O51": [0.37, 9.19, 2.78], "O52": [0.8, 8.02, 5.4], "O53": [0.29, 5.29, 3.59], "O54": [10.34, 10.58, 0.36], "O55": [3.63, 10.47, 9.78], "O56": [4.91, 3.15, 0.35], "O57": [4.92, 1.18, 5.28], "O58": [8.94, 3.64, 7.96], "O59": [3.32, 3.18, 4.81], "O60": [4.87, 0.6, 2.34], "O61": [3.58, 5.29, 1.36], "O62": [2.79, 1.67, 7.18], "O63": [4.0, 9.92, 7.06], "O64": [9.13, 7.14, 4.39], "O65": [0.76, 3.43, 7.0], "O66": [2.23, 6.09, 10.35], "O67": [4.82, 5.15, 9.44], "O68": [7.8, 7.72, 10.59], "O69": [3.83, 4.72, 6.84], "O70": [4.14, 7.02, 7.84], "Sn71": [6.36, 0.38, 9.14], "Sn72": [0.6, 0.09, 3.59], "Sn73": [5.4, 4.9, 2.38], "Sn74": [7.77, 3.66, 6.32], "Sn75": [5.52, 10.23, 5.81], "Sn76": [8.55, 0.24, 6.04], "Sn77": [9.24, 5.21, 3.61], "Sn78": [0.81, 7.29, 3.57], "Sn79": [3.79, 1.7, 3.6], "Sn80": [10.53, 4.81, 7.51], "Sn81": [4.91, 6.32, 6.04], "Sn82": [0.67, 3.3, 2.94], "Sn83": [11.03, 5.66, 0.33], "Sn84": [9.44, 1.77, 1.52], "Sn85": [8.03, 7.24, 6.11], "Sn86": [2.89, 7.26, 0.87], "Sn87": [6.24, 6.55, 9.92], "Sn88": [2.47, 9.07, 5.92], "Sn89": [3.48, 10.6, 0.98], "Sn90": [10.24, 0.2, 9.46], "Sn91": [7.72, 7.06, 1.58], "Sn92": [4.29, 2.73, 6.44], "Sn93": [2.8, 3.56, 0.54], "Sn94": [4.01, 8.82, 8.76], "Sn95": [5.76, 3.44, 9.37], "Sn96": [8.09, 8.77, 8.82], "Sn97": [11.02, 8.85, 1.03], "Sn98": [0.84, 1.53, 6.55], "Sn99": [8.79, 3.51, 10.0], "Sn100": [0.28, 7.73, 8.12], "Sn101": [2.98, 5.4, 8.56], "Sn102": [2.83, 1.33, 9.2], "Sn103": [4.58, 8.09, 3.49], "Sn104": [6.19, 1.75, 1.34], "Al105": [8.13, 9.8, 3.11]}}, "gap_in_hse06_ev": 2.38, "gap_in_r2scan_ev": 1.26, "levels": [{"charges": "0/−1", "above_valence_edge_in_hse06_ev": 1.38, "below_conduction_edge_in_hse06_ev": 1.0, "above_valence_edge_in_r2scan_ev": 0.63, "notes_on_hse06": ["Here a carrier lies mainly on the film's atoms beyond the defect's first neighbours at charge 0, in a trap that the film has anyway or that the defect made."]}], "states_in_hse06": [{"charge": "0", "unpaired_electrons": 1, "carriers": "some trapped elsewhere in the film", "lowest_of_the_charges_tried_at_fermi_levels": "below 1.38 eV", "formation_energy_in_r2scan_ev": -2.23, "bonds_of_the_added_Al": "O at 1.81, O at 1.85, O at 1.87, O at 1.95, O at 2.02 Å", "atoms_with_most_spin": [{"atom": "O30", "spin": 0.68, "from_the_added_atom_angstrom": 6.2, "bonds": "Sn at 2.02, Sn at 2.08 Å"}, {"atom": "O70", "spin": 0.3, "from_the_added_atom_angstrom": 6.8, "bonds": "Sn at 2.05, Sn at 2.13, Sn at 2.14 Å"}], "other_minima": [{"uncorrected_energy_over_this_in_hse06_ev": 0.56, "unpaired_electrons": 1, "carriers": "on or beside the defect"}, {"uncorrected_energy_over_this_in_hse06_ev": 1.42, "unpaired_electrons": 1, "carriers": "on or beside the defect"}], "unpaired_electrons_tried_in_either_method": [1], "starts": {"HSE06": 3, "r²SCAN": 9}, "largest_force_ev_per_angstrom": 0.018, "relaxed_positions_of_atoms_that_moved_over_0.15_angstrom": {"O15": [4.07, 9.43, 4.53], "O17": [9.41, 5.92, 1.6], "O19": [7.16, 10.31, 4.61], "O20": [9.06, 8.76, 2.0], "O21": [4.26, 8.87, 1.46], "O24": [5.97, 6.37, 1.08], "O30": [3.22, 7.13, 5.8], "O37": [6.73, 8.52, 2.81], "O57": [4.82, 1.04, 5.26], "O59": [3.57, 3.25, 4.78], "Sn84": [9.41, 1.6, 1.5], "Sn91": [7.79, 7.19, 1.66], "Sn103": [4.78, 8.14, 3.23]}}, {"charge": "−1", "unpaired_electrons": 0, "lowest_of_the_charges_tried_at_fermi_levels": "above 1.38 eV", "formation_energy_in_r2scan_ev": -1.6, "correction_included_in_hse06_ev": 0.28, "bonds_of_the_added_Al": "O at 1.79, O at 1.86, O at 1.87, O at 1.94, O at 2.08 Å", "unpaired_electrons_tried_in_either_method": [0], "starts": {"HSE06": 1, "r²SCAN": 7}, "largest_force_ev_per_angstrom": 0.018, "relaxed_positions_of_atoms_that_moved_over_0.15_angstrom": {"O20": [9.02, 8.77, 2.01], "Sn84": [9.39, 1.61, 1.52], "Sn91": [7.74, 7.2, 1.69]}}]}